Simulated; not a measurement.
{"formula": "Cu", "space_group": "Fm-3m", "property": "dilute substitutional solute", "of": {"solute": "P"}, "method": {"name": "r²SCAN supercell, relaxed in a fixed cell and corrected for its strain", "program": "dft", "known_error": "In pure non-magnetic metals, plain r²SCAN missed 22 measured heats of solution by 0.13 eV on average and up to 0.5, 32 changes of volume by 0.6 Å³ and up to 3.8, with transition metals' the worst, and 18 bindings with a vacancy by 0.07 eV and up to 0.2, and all three heats at saturation were 0.3 to 0.7 eV too high."}, "notes": ["One atom of P took the place of one of Cu in a supercell of 64 atoms that repeats every 10.1 Å, and the atoms were relaxed in the fixed cell.", "No site between the atoms was calculated. Each relaxation kept its starting symmetry, so a lower form with less would have been missed. Zero-point motion and the entropy of vibrations are left out."], "caution": "The crystal's structure or ground state is in some doubt; see the notes after the results.", "structure": {"cell": {"a": 3.577}, "sites": [["Cu", "4a", 0, 0, 0]], "relaxed_in": "r²SCAN", "starting_structure": "a measured one from the Crystallography Open Database"}, "values": {"replaces": "Cu", "heat_of_solution_from_its_element_eV": 0.15, "heat_of_solution_at_saturation_eV": 0.51, "change_of_volume_Å3_per_solute_atom": 1.2, "strongest_binding_with_a_neighbouring_vacancy_eV": 0.26}, "ground_state": {"method": "r²SCAN", "program": "dft", "energy_above_hull_meV_per_atom": 0, "magnetic_order": "none"}, "notes_on_the_results": {"notes": ["Its heat of solution is 0.15 eV, counted from black P (space group Cmce; measured enthalpies usually start from red P or else from white P, which lies higher). At saturation the heat is 0.51 eV, with a chemical potential, counted from the element at 0 K, of −0.37 eV for P, in equilibrium with solid Cu₂P from Alexandria. That heat depends on how stable solid Cu₂P really is, for which only a predicted structure was used. The higher that is, the less dissolves.", "Relaxing moves the nearest atoms: 12 Cu by under 0.01 Å on average. By the cell's stress and the host's bulk modulus, each atom of P would swell the crystal by 1.2 Å³, or 10% of a mean atom's volume. No moment was put on the solute.", "Its binding energy with a vacancy of Cu at 2.53 Å is 0.26 eV, so they attract. There the P moves 0.02 Å towards the empty site. That is counted from the solute and the vacancy in cells of their own, with every cell corrected for its strain.", "The remaining notes are on the crystal's structure and ground state.", "Only estimates put some other structures of this formula higher, so one may still be lower. They rest partly on a stored DFT result in the DFT code's r²SCAN+rVV10, shifted by a fit to the scale of the DFT code's r²SCAN, and partly on structures that a learned potential relaxed, and DFT didn't."]}, "run_times": {"this_property": ["Choice of a supercell: 6 s on 16 vCPUs (AMD EPYC).", "r²SCAN single point, 3 runs (1 atom, 24×24×24 k-mesh): 4 to 5 s each on 4 vCPUs (AMD EPYC), summing to 14 s.", "r²SCAN single point, 6 runs: from 31 s (64 atoms, 3×3×3 k-mesh, spin-polarised) to 5.2 min (63 atoms, 6×6×6 k-mesh) on 16 vCPUs (AMD EPYC), summing to 9.8 min.", "r²SCAN relaxation in a fixed cell, 6 runs (3×3×3 k-mesh): from 20 s to 85 s (both of those: 64 atoms, 4 steps) on 16 vCPUs (AMD EPYC), summing to 4.1 min.", "Together these used 3.7 vCPU-hours.", "Its runs, timed or not, include those on the perfect crystal, but not any shared ones behind its elements' energies and its competing phases."]}}